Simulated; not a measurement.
{"material": "amorphous Sn₇₅Ga₁₇In₈ oxide", "family": "amorphous oxide semiconductors", "design": {"base": "Sn", "second": "In", "second_percent": 8, "third": "Ga", "third_percent": 17, "fourth": null, "fourth_percent": 0}, "nominal_atomic_percent": {"Ga": 5.91, "In": 2.78, "O": 65.22, "Sn": 26.09}, "method": "One cell of this glass, which learned potentials quenched from the melt and DFT then relaxed. One cell's values scatter about the glass's. Springs kept the hot anions from pairing. So fast a quench leaves more disorder than a real glass has, and the composition may really crystallise or unmix. VASP then calculated the cells in r²SCAN+rVV10 at one k-point, without spin. A cell counts as relaxed if no force is over 0.15 eV/Å. A learned potential proposes how the ions follow a strain or a field, and directions in which it slides are pinned. That can leave one cell's modulus a fifth too high. The moduli are Voigt's averages, an upper bound. Neighbours are counted within 1.32 times the cation's usual distance to its three nearest anions, and their means are over the cations. The mean bond length averages each kind of bond's median. The formation energy is from the elements' crystals and molecules, whose runs had their own cutoff and k-meshes, with no correction. The electrons' responses are plain r²SCAN's. ε∞ is from our DFT code, by perturbation theory on a 3×3×3 mesh, with the cells as VASP had relaxed them. The ions' part of κ is VASP's, with Born charges from a finite field at one k-point. The spectrum is VASP's, of independent electrons on a 3×3×3 mesh, with the empty bands raised by HSE06's shift. Tauc's line is fitted where α is 30,000 to 200,000 per cm, and no gap is given where it ends well below the cells' lowest transitions. The index is at 633 nm, from our DFT code's ε∞, with that spectrum's dispersion.", "check_against_measurements": {"summary": "Against measurements on dense films and bulk glasses of oxides and oxynitrides, this method's mean error, and its root-mean-square error in a change, were: density 1% low and 5% (45 cases); Young's modulus 18% low and 21% (29 cases); index 1% high and 3% (34 cases); dielectric constant κ 3% low and 37% (76 cases); Tauc gap 13% low and 23% (31 cases, and 1 with no value). Over amorphous materials of all sorts, they were 1% high and 2% for 50 bond lengths, and 1% high and 13% for 53 coordination numbers. No formation energy or thermal conductivity was compared. Those cases had ε∞ from VASP's finite field at one k-point, so the index and κ with our DFT code's ε∞ haven't been compared with measurements.", "properties": {"density": {"bar": "met", "least_change_taken_as_resolved": "12%"}, "Young's modulus": {"bar": "missed, with an error in a change of 21% (23% among films), against a bar of 11% and 64% for predicting no change", "least_change_taken_as_resolved": "26%"}, "refractive index": {"bar": "missed, with an error in a change of 4.1% among films, against a bar of 3.5% and 19% for predicting no change", "least_change_taken_as_resolved": "7%"}, "dielectric constant κ": {"bar": "missed, with an error in a change of 37% (45% among films), against a bar of 15% and 90% for predicting no change", "least_change_taken_as_resolved": "57%"}, "mean bond length": {"bar": "missed, with an error in a change of 2.7% among films, against a bar of 2% and 22% for predicting no change", "least_change_taken_as_resolved": "4%"}, "mean coordination number": {"bar": "missed, with an error in a change of 13% (15% among films), against a bar of 10% and 69% for predicting no change", "least_change_taken_as_resolved": "17%"}}}, "atoms_in_the_cell": {"Ga": 5, "In": 3, "O": 64, "Sn": 26}, "density_g_per_cm3": 6.133, "youngs_modulus_gpa": 95.263, "mean_coordination": 5.588, "mean_bond_length_angstrom": 2.055, "formation_energy_ev_per_atom": -1.746, "static_dielectric_constant": 13.754, "refractive_index": 2.072, "tauc_gap_ev": 2.393, "bulk_modulus_gpa": 102.716, "shear_modulus_gpa": 35.403, "electronic_dielectric_constant": 4.074, "hse06_gap_between_levels_at_gamma_ev": 2.133, "failures": [], "structure_from_the_learned_potential": {"cubic_cell_side_angstrom": 10.947, "positions_angstrom": {"Ga": [[9.566, 5.886, 10.912], [7.682, 0.363, 2.852], [4.428, 1.518, 8.733], [2.465, 8.055, 3.928], [9.434, 1.923, 10.258]], "In": [[6.015, 8.715, 4.201], [9.406, 3.426, 1.965], [7.651, 5.875, 2.892]], "O": [[0.989, 4.419, 7.065], [7.242, 4.019, 1.935], [2.417, 9.001, 7.212], [5.3, 9.619, 6.296], [5.835, 1.922, 7.609], [8.117, 1.376, 6.485], [4.004, 2.392, 2.929], [7.869, 7.648, 8.163], [5.229, 3.226, 0.223], [4.694, 8.127, 9.24], [8.922, 0.057, 10.717], [7.678, 8.105, 5.361], [3.065, 5.585, 9.035], [10.535, 2.04, 0.847], [6.844, 4.454, 8.954], [8.215, 4.21, 6.601], [0.057, 5.288, 4.853], [2.1, 8.927, 9.923], [3.475, 3.089, 8.96], [5.339, 5.785, 10.928], [3.425, 0.211, 7.981], [9.485, 7.264, 3.268], [7.83, 6.267, 0.6], [10.539, 5.34, 1.477], [6.423, 0.592, 1.452], [2.181, 5.978, 3.586], [4.911, 0.65, 10.284], [0.734, 7.843, 4.884], [9.672, 10.353, 5.359], [1.159, 0.427, 6.771], [9.624, 1.994, 8.402], [9.744, 7.109, 6.52], [10.053, 7.983, 10.759], [2.769, 5.378, 1.026], [9.004, 3.837, 10.805], [2.732, 9.858, 4.237], [2.747, 2.754, 0.739], [6.721, 5.685, 4.827], [4.173, 8.472, 1.321], [0.908, 7.208, 8.19], [8.784, 9.827, 2.582], [7.488, 1.94, 9.941], [6.462, 7.562, 2.515], [2.916, 6.278, 6.549], [5.765, 6.845, 6.956], [4.399, 0.974, 5.471], [1.412, 8.081, 2.315], [6.465, 2.36, 4.874], [8.709, 1.803, 3.241], [6.84, 10.458, 8.294], [0.627, 10.304, 1.03], [9.729, 5.941, 9.131], [9.035, 4.434, 3.77], [3.003, 0.186, 1.285], [4.243, 7.648, 4.434], [4.77, 4.246, 6.463], [6.961, 9.009, 10.711], [10.255, 2.289, 5.564], [1.144, 1.016, 9.68], [10.452, 9.81, 8.264], [2.666, 3.0, 5.713], [1.146, 3.265, 3.186], [6.682, 10.657, 4.259], [4.36, 4.662, 3.875]], "Sn": [[1.529, 10.406, 8.563], [2.819, 4.205, 2.586], [9.586, 8.513, 4.84], [7.634, 2.868, 8.088], [1.382, 1.272, 0.657], [2.97, 4.27, 7.415], [6.296, 0.509, 6.138], [0.762, 6.387, 6.376], [0.307, 6.345, 3.036], [4.562, 2.874, 4.837], [10.079, 0.625, 6.861], [7.733, 6.275, 6.546], [2.402, 9.183, 0.963], [4.744, 5.99, 5.388], [9.709, 9.578, 0.891], [9.893, 7.85, 8.66], [3.75, 4.456, 10.559], [3.092, 10.516, 6.027], [0.809, 3.457, 5.157], [5.823, 7.624, 0.594], [4.598, 1.54, 1.197], [2.913, 7.534, 8.529], [8.373, 2.956, 4.91], [6.11, 8.628, 7.95], [6.958, 4.413, 10.942], [6.88, 0.026, 10.328]]}}, "structure_relaxed_by_dft": {"cubic_cell_side_angstrom": 10.916, "positions_angstrom": {"Ga": [[9.543, 5.839, 10.844], [7.666, 0.368, 2.856], [4.416, 1.519, 8.715], [2.453, 8.029, 3.933], [9.419, 1.918, 10.227]], "In": [[5.986, 8.702, 4.177], [9.402, 3.42, 1.962], [7.636, 5.869, 2.882]], "O": [[0.97, 4.399, 7.06], [7.225, 4.003, 1.932], [2.42, 8.964, 7.182], [5.267, 9.59, 6.282], [5.823, 1.928, 7.589], [8.092, 1.368, 6.471], [3.987, 2.379, 2.922], [7.844, 7.651, 8.146], [5.213, 3.205, 0.216], [4.69, 8.106, 9.233], [8.904, 0.047, 10.691], [7.646, 8.087, 5.342], [3.05, 5.575, 9.019], [10.505, 2.027, 0.855], [6.818, 4.454, 8.923], [8.199, 4.203, 6.585], [0.066, 5.279, 4.832], [2.097, 8.899, 9.898], [3.448, 3.083, 8.93], [5.309, 5.759, 10.905], [3.411, 0.207, 7.967], [9.462, 7.244, 3.237], [7.803, 6.252, 0.573], [10.525, 5.313, 1.454], [6.412, 0.598, 1.455], [2.186, 5.959, 3.585], [4.894, 0.631, 10.262], [0.731, 7.841, 4.888], [9.621, 10.325, 5.357], [1.158, 0.433, 6.732], [9.613, 2.002, 8.375], [9.705, 7.084, 6.484], [10.027, 7.943, 10.719], [2.745, 5.365, 1.024], [8.989, 3.832, 10.758], [2.736, 9.841, 4.211], [2.734, 2.739, 0.716], [6.71, 5.664, 4.819], [4.165, 8.448, 1.306], [0.899, 7.2, 8.174], [8.777, 9.791, 2.612], [7.466, 1.941, 9.917], [6.448, 7.552, 2.502], [2.899, 6.256, 6.521], [5.739, 6.815, 6.954], [4.388, 0.982, 5.472], [1.402, 8.043, 2.305], [6.452, 2.361, 4.843], [8.708, 1.802, 3.231], [6.82, 10.43, 8.272], [0.608, 10.264, 1.035], [9.695, 5.909, 9.053], [9.012, 4.434, 3.758], [2.997, 0.175, 1.294], [4.233, 7.624, 4.423], [4.76, 4.227, 6.454], [6.97, 8.994, 10.721], [10.221, 2.277, 5.542], [1.13, 1.004, 9.666], [10.42, 9.788, 8.232], [2.656, 3.003, 5.681], [1.132, 3.26, 3.166], [6.658, 10.638, 4.259], [4.371, 4.655, 3.849]], "Sn": [[1.526, 10.377, 8.534], [2.813, 4.199, 2.589], [9.552, 8.494, 4.81], [7.618, 2.865, 8.066], [1.375, 1.258, 0.674], [2.953, 4.266, 7.389], [6.278, 0.506, 6.134], [0.749, 6.369, 6.365], [0.313, 6.321, 3.012], [4.556, 2.869, 4.822], [10.049, 0.629, 6.847], [7.713, 6.256, 6.54], [2.389, 9.156, 0.969], [4.739, 5.968, 5.374], [9.662, 9.523, 0.899], [9.862, 7.833, 8.631], [3.728, 4.436, 10.531], [3.088, 10.487, 6.009], [0.797, 3.446, 5.143], [5.812, 7.595, 0.58], [4.583, 1.526, 1.197], [2.903, 7.518, 8.512], [8.35, 2.956, 4.893], [6.086, 8.604, 7.921], [6.933, 4.392, 10.912], [6.865, 0.029, 10.302]]}}, "run_times": ["r²SCAN response to a field in our DFT code, 4 runs (98 to 103 atoms): 29 to 32 s each on one H100."]}